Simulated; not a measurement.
{"formula": "Sr2NH", "space_group": "Fd-3m", "property": "refractive index and optical absorption", "method": {"name": "r²SCAN by independent particles, moved to HSE06's gap, without excitons, local fields, phonons or spin–orbit coupling", "program": "dft", "known_error": "In our tests on 54 crystals with direct gaps over 1.2 eV, it missed the refractive index measured below the gap by 3% on average, while Abbe numbers were about a quarter too high, and absorption near the edge was often only half the measured."}, "notes": ["The onsets share the error of HSE06's gap. In our tests on 150 semiconductors to which it gave 1 to 4 eV, HSE06 missed the measured gap by 0.3 eV on average, and was up to about 1 eV too narrow in ionic ones.", "The remaining notes are on the crystal's structure and ground state.", "The gap in r²SCAN is typically 20 to 30% too narrow, by our tests."], "caution": "Some of these results are doubtful; see the notes after them.", "values": {"refractive_index_at_long_wavelengths": 2.21, "electronic_permittivity": 4.89, "refractive_index_at_589_nm": 2.4, "abbe_number": null, "onset_of_direct_absorption_at_1_per_μm_eV": 2.61, "onset_above_band_gap_eV": 0.1, "onset_of_direct_absorption_at_10_per_μm_eV": 3.17, "direct_absorption_at_589_nm_per_μm": 0, "efficiency_of_an_ideal_solar_cell_0.5_μm_thick_by_direct_absorption_percent": 9.7}, "structure": {"origin_choice": 2, "cell": {"a": 10.798}, "sites": [["Sr", "32e", 0.2391, 0.2391, 0.2391], ["N", "16c", 0, 0, 0], ["H", "16d", 0.5, 0.5, 0.5]], "relaxed_in": "r²SCAN", "starting_structure": "a calculated one from the Open Quantum Materials Database"}, "ground_state": {"method": "r²SCAN", "program": "dft", "energy_above_hull_meV_per_atom": 0, "magnetic_order": "none"}, "notes_on_the_results": {"notes": ["Every transition is moved up by 0.59 eV, which makes the least direct gap 2.51 eV, as in HSE06. That is also its band gap.", "The transition across r²SCAN's least direct gap, at L, is forbidden or nearly so: its Kane energy 2|p|²/m is under 0.01 eV. The first transition at that point whose mean Kane energy is 1 eV or more lies 0.82 eV higher.", "Up to 10 eV, the mean ε₂, smoothed by 0.1 eV, has peaks of 6.0 at 3.6 eV, 6.8 at 4.4 eV and 5.5 at 7.3 eV.", "The index rises by 0.2366 from 656 to 486 nm, for an Abbe number of 5.9, which doesn't count, since the crystal absorbs at or near those wavelengths.", "Sunlight (AM1.5G) offers 6.1 mA/cm² above the band gap of 2.51 eV, of which a film 500 nm thick on a mirror, with no reflection at its front, absorbs 4.8. With only the radiative loss of a perfect absorber with that gap, a film's efficiency would be 9.7%."]}, "run_times": {"this_property": ["HSE06 single point with band energies (16 atoms, 3×3×3 k-mesh, bands at 3 k-points): 19 s on 16 vCPUs (Intel Xeon).", "r²SCAN single point with independent-particle optics (16 atoms, 4×4×4 k-mesh, 153 bands, k·p interpolation between the k-points): 65 s on 4 vCPUs (Intel Xeon).", "r²SCAN single point with independent-particle optics (16 atoms, 4×4×4 k-mesh, 1 k-point for the optics, 66 empty bands): 19 s on 4 vCPUs (Intel Xeon).", "Together these used 11 vCPU-minutes."]}}